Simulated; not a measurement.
{"fragment": "Ta(cyclo[CCHCHCHCH])", "formula": "TaC5H4", "face": "ε-TaN(10-11)", "about": "Part of a network of reactions for the thermal atomic layer deposition of TaN on itself. The slab was cut from the crystal at rev-vdW-DF2's lattice (a = 5.210, c = 2.913 Å), and is 9.2 Å thick, with its lowest 58% of atoms held and N outermost. In rev-vdW-DF2 it had the lowest surface energy of 12 endings with the film's own formula, of 4 low-index faces that aren't polar, each in its smallest cell. In rev-vdW-DF2's tests of this slab with Cl, CO and an adatom, a finer k-mesh than the energies' moved an energy of adsorption by up to 0.02 eV (0.7%), a wider cell (where the site was the same) by 0.006 eV (0.3%), and more held layers by 0.03 eV (1.1%), where the percentages are of those energies' mean size. Vibrations are taken on a rigid slab, so by the reduced mass the stretch of a bond to one of its N, other than H's, can be a quarter or more too low. The film is taken to be this form of the crystal, though it may grow in another, or be amorphous.", "method": "Plane-wave PAW DFT. rev-vdW-DF2 made the structures and vibrations, from starts that learned potentials proposed, and r²SCAN+rVV10, optB88-vdW and RPBE are single points on those structures. optB88-vdW is close kin to rev-vdW-DF2, so their agreement shows little, and RPBE has no dispersion, so it binds large fragments too weakly. A star marks what is adsorbed. Each fragment is alone in its cell on a clean face, where a film that grows is crowded and rough. Energies are electronic, with no zero-point energy unless they say so. The slab is Ta48N48, with its lowest 56 atoms held, in a cell of 1.12 nm² by 27.5 Å, with a dipole correction. Its k-mesh is 2×2 shifted for structures and 3×3 shifted for energies, which are extrapolated from a Gaussian smearing of 0.2 eV. Each energy had a search for lower electronic states. rev-vdW-DF2's also tested for a magnet, and the other methods have spin only where it found one. Free molecules and solids were relaxed in rev-vdW-DF2 too, in cells and meshes of their own, and each method has one cutoff for them and the slab. Atoms count as bonded within 1.22 times the sum of their covalent radii plus 0.1 Å, and hollows of different stacking aren't told apart. Wavenumbers are with the slab held still, so by the reduced mass the stretch of a bond to one of its atoms is too low, by up to about half where that atom is much the lighter.", "search": "The learned potential PET-MAD relaxed 112 starts, which were made by docking it at random sites. It then tried 96 changes to the lowest. Another learned potential relaxed 144 more starts. DFT relaxed 4 of the proposed structures.", "known_errors": ["Against 9 binding energies of H, O and small molecules on Ru, Rh and Ir, derived from measurements, the mean absolute error was 0.33 eV (29% of the mean size) in rev-vdW-DF2, 0.49 (43%) in r²SCAN+rVV10, 0.33 (29%) in optB88-vdW and 0.29 (25%) in RPBE. In rev-vdW-DF2, all of them were too strong. RPBE's error is mostly that of NH₃ and two alkanes, which it binds too weakly or not at all. In rev-vdW-DF2, 7 differences between them of over 0.2 eV (0.61 on average) were 25% off, and 100% had the right sign. So rev-vdW-DF2 missed our pass mark (0.2 eV and 25%, with differences under 50% off and 85% right in sign). Trends between faces are barely tested. No measured case had a halogen, a precursor or a large ligand, or was on Mo or a compound.", "In all 26 whole reactions that were checked against tabulated enthalpies (of metal halides, carbonyls and RuO₄), all four methods put the way from the gaseous precursor to the film too far uphill, by a mean 1.6 to 1.9 eV a molecule (47% to 57% of the mean size). Their spread doesn't show this error, and how it's shared among the steps is unknown.", "A random 75 early fragments were searched again, about three times as hard and from another seed. In rev-vdW-DF2 that found a state over 0.1 eV lower (3% of a mean formation energy) in 6 of them, by at most 0.8 eV. The larger ones among them had had about 50 to 65 starts on PET-MAD, where later ones have 112."], "first_starts_that_became_something_else_on_PET-MAD": {"TaH(cyclo[CCCHCHCH])*": 18}, "formation_energy_eV": {"reaction": "Ta(solid) + 5 CH4(g) → Ta(cyclo[CCHCHCHCH])* + 8 H2(g)", "rev-vdW-DF2": 4.45, "r²SCAN+rVV10": 5.05, "optB88-vdW": 4.43, "RPBE": 6.0, "range": "1.57 eV, 32% of their mean size (0.62 eV without RPBE)", "signs": "agree"}, "in_rev-vdW-DF2": {"bonded": "Ta to 2 N and 4 Ta; C to 1 Ta (×2)", "bonds_to_the_slab_Å": {"Ta1–N(s)": [2.03, 2.06], "Ta1–Ta(s)": [2.79, 2.96, 3.16, 3.19], "C2–Ta(s)": [2.24], "C9–Ta(s)": [2.59]}, "own_bonds_Å": {"Ta1–C2": 2.32, "Ta1–C3": 2.4, "C2–C3": 1.44, "Ta1–C5": 2.46, "C3–C5": 1.43, "Ta1–C7": 2.39, "C5–C7": 1.41, "Ta1–C9": 2.28, "C2–C9": 1.48, "C7–C9": 1.46}, "bader_charge_e": 0.29, "bader_charges_e": {"Ta1": 1.43, "C2": -0.51, "C3": -0.17, "C5": -0.16, "C7": -0.19, "C9": -0.37}, "work_function_eV": {"clean": 4.28, "with_it": 3.79}, "d_band_centre_of_the_bonded_atoms_when_clean_eV": 0.95, "largest_move_of_a_slab_atom_Å": 0.21, "wavenumbers_cm-1": "90 122 138 162 174 210 292 342 383 576 657 754 799 807 825 846 872 957 999 1039 1068 1119 1203 1285 1351 1390 2979 3103 3128 3139", "poses_and_their_eV_above_it_on_the_structures_mesh": [["Ta to 2 N and 4 Ta; C to 1 Ta (×2)", 0.0], ["Ta to 2 N and 4 Ta; C to 1 Ta", 0.06], ["Ta to 1 N and 4 Ta; C to 1 Ta", 0.44], ["Ta to 2 N and 4 Ta; C to 1 Ta", 0.62]], "structure_Å": "Ta1 0.00 0.00 0.99; C2 0.85 2.11 1.45; C3 -0.20 1.91 2.42; H4 -1.11 2.49 2.45; C5 0.13 0.83 3.30; H6 -0.50 0.46 4.10; C7 1.38 0.29 2.91; H8 1.93 -0.50 3.42; C9 1.86 1.07 1.78; H10 2.93 1.17 1.56; Ta(s) -1.58 0.07 -1.31; Ta(s) 0.43 2.65 -0.68; Ta(s) 0.43 -2.58 -0.85; N(s) 0.50 0.62 -0.91; Ta(s) 2.58 0.01 -0.47; N(s) -1.07 -1.51 0.15"}, "run_times": ["a search for a fragment's poses with the learned potential PET-MAD (106 atoms): 983 s on 16 vCPUs (AMD EPYC).", "relaxations with a learned potential, and not DFT (106 atoms): 34 s on one shared H100.", "rev-vdW-DF2 relaxation of a slab, 5 runs (96 to 106 atoms): 72 to 682 s each on 16 vCPUs (AMD EPYC, Intel Xeon).", "rev-vdW-DF2 single point on a slab, with a search for lower electronic states, 4 runs (96 to 106 atoms): 88 to 809 s each on 16 vCPUs (AMD EPYC, Intel Xeon).", "r²SCAN+rVV10 single point on a slab, with a search for lower electronic states, 2 runs (96 to 106 atoms): 280 to 373 s each on 16 vCPUs (AMD EPYC, Intel Xeon).", "optB88-vdW single point on a slab, with a search for lower electronic states, 2 runs (96 to 106 atoms): 102 to 127 s each on 16 vCPUs (AMD EPYC, Intel Xeon).", "RPBE single point on a slab, with a search for lower electronic states, 2 runs (96 to 106 atoms): 103 to 108 s each on 16 vCPUs (AMD EPYC, Intel Xeon).", "rev-vdW-DF2 force constants of an adsorbate by finite differences in the DFT code, 2 runs (106 atoms): 989 to 1,125 s each on 16 vCPUs (AMD EPYC, Intel Xeon)."]}